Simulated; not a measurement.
{"property": "XPS core-level shifts at a defect", "host": "wurtzite AlN", "formula": "AlN", "space_group": "P6_3mc", "defect": "C on a site of N next to Y on a site of Al", "symbol": "C_N–Y_Al(+3)", "charge": 3, "series": ["Core-level shifts of Y in wurtzite AlN", "Core-level shifts of the host's atoms around a guest on a site of N next to Y on a site of Al in wurtzite AlN"], "method": "Every value is calculated by DFT, and not measured, in the plane-wave PAW program VASP 6.6.1. The cell has 160 sites, on a lattice from r²SCAN in our DFT code, with one mean-value k-point, a cutoff of 410 eV and the PAW files Al_GW, C, N and Y_sv. The start is the lowest state of this charge in an earlier search of many sites, shapes and spins, in r²SCAN and HSE06. Its relaxation is in the meta-GGA r²SCAN, as a closed shell. That state's bonds, charges and core levels are used to choose at most three atoms, within 5.5 Å of the defect. On that structure, r²SCAN, the screened hybrid HSE06 and the GGA PBEsol give each one's binding energy as the difference of two total energies (ΔSCF), without and with a whole core hole. Its electron leaves the cell, the valence electrons relax, and the atoms and the other core electrons are held. The hole has no spin, and there is no spin–orbit coupling. Such an energy holds a constant of the PAW file, so only its shift is given, from a reference in the same supercell. Our own code aligns each cell with the perfect one by its far atoms' core levels, and takes out the potential of a charged defect's images, as Kumagai and Oba's point charges (Phys. Rev. B 89, 195205) in the crystal's calculated static permittivity. Bader charges are from critic2, with the smooth valence density summed in the whole density's basins, so they can differ from all-electron ones. The warm-ups start from neutral atoms' density, which in a charged cell draws a harmless warning from VASP's mixer (BRMIX).", "definitions": "A positive shift is to a higher binding energy. It's that between two peaks of one sample, with one Fermi level, in the limit of few defects. A defect that moves the Fermi level also moves all the peaks together, which isn't counted. A charged defect's own potential is counted, with no screening by free carriers or by a nearby defect of the other sign. The initial-state part is from the Kohn–Sham core level in the ground state, and the screening part is the rest, which is negative where the electrons screen the hole better than at the reference. The final state is the one that an SCF with a closed shell reached, and there are no satellites, widths or intensities. Few atoms lie beside a dilute defect, so a shift doesn't show that its peak could be seen. A small v is a vacancy.", "lab_check": "This method missed its lab check, whose mark was a mean miss of 25%. On 36 shifts of a host's atom with one or two known bonds changed, r²SCAN's mean miss was 0.63 eV, or 56% of the measured shifts' mean size (59% in HSE06 and 52% in PBEsol). Of the 34 that were measured at 0.3 eV or more, it gave 33 the right sign and 1 almost no shift, but it gave the smaller shift of Si–H in silicon the wrong sign. All are lines of O, C, Si, Ge or As, so no metal's line was checked, and none was measured at a lone defect in a bulk crystal. They are of the same bond at a surface, at an interface or in a film, where its strain, screening and charge differ. Our shift was too large in 13 of the 14 where our defect was charged (mostly O–H), and too small in 15 of the 22 where it was neutral. On 6 shifts between two forms of a guest, mostly in heavily doped or implanted samples, r²SCAN's mean miss was 2.55 eV (89%), with every sign right. Most of that miss is from two shifts in SiO₂ between forms of opposite charge, which it made about 2.5 times too large.", "known_error": "In our tests in r²SCAN, a cell about twice as large moved 35 shifts at 16 charged defects by a mean 0.02 eV (1.5% of their mean size) and at most 0.08, and 12 shifts at 6 neutral ones by a mean 0.04 eV (6%) and at most 0.15, at a deep defect in silicon. A cutoff of 600 eV with harder PAW files for the light elements moved 20 shifts by a mean 0.01 eV (0.7%). Like atoms' core levels in the perfect cells differ by up to 0.04 eV, and mostly by under 0.01, so a shift of under 0.1 eV means little. Searching 61 defects again, with three times the random moves, found a lower state at 7 of their 183 stable charges (4%).", "notes": ["In r²SCAN the core levels of the atoms far from C_N–Y_Al(+3) scatter by 0.20 eV, so its alignment is less sure, and any error in that moves all its shifts alike.", "In our tests on a few gas molecules, the frozen core of this PAW file for Al put two Al 2p shifts a mean 0.15 eV (12%) off all-electron ΔSCF's in PySCF."], "lines": [{"line": "C 1s", "atom": "C1", "which": "the defect's own C", "neighbours_in_r²SCAN": "1 N at 1.38 Å, 2 Al at 1.99 to 2.00 Å and 1 Y at 2.42 Å", "Bader_charge_in_r²SCAN_e": -0.63, "against": "the line of C_N(-1) in the same crystal", "no_value": {"r²SCAN": "With the core hole, the far atoms feel about half of the usual charge or less, by a rough test of ours. So unless a filled defect level is only polarised, the valence band may have given the defect much of an electron, leaving a hole spread over the cell, whose energy this cell can't give."}}, {"line": "Y 3d", "atom": "Y2", "which": "the defect's own Y", "neighbours_in_r²SCAN": "4 N at 2.15 to 2.95 Å and 1 C at 2.42 Å", "Bader_charge_in_r²SCAN_e": 1.95, "against": "the line of Y_Al(0) in the same crystal", "shift_eV": {"r²SCAN": 1.99, "HSE06": 2.05, "PBEsol": 1.88}, "agreement_between_methods": "The three methods agree on the sign. They span 0.17 eV, or 9% of their mean size.", "parts_in_r²SCAN_eV": {"initial_state": 2.15, "screening": -0.16}, "alignment_and_images_included_in_r²SCAN_eV": 1.13, "reference_sites_in_r²SCAN": [{"neighbours": "5 N at 2.16 to 2.92 Å", "Bader_charge_e": 1.95}]}, {"line": "Al 2p", "atom": "Al4", "which": "the Al whose bonds the defect changes most, or one of several such, which is on or near a site of its own, 2.0 Å from the nearest part of the defect", "neighbours_in_r²SCAN": "4 N at 1.81 to 2.28 Å and 1 C at 1.99 Å", "Bader_charge_in_r²SCAN_e": 2.39, "against": "the line of Al in the perfect crystal", "shift_eV": {"r²SCAN": 1.65, "HSE06": 1.74, "PBEsol": 1.57}, "agreement_between_methods": "The three methods agree on the sign. They span 0.17 eV, or 10% of their mean size.", "parts_in_r²SCAN_eV": {"initial_state": 1.8, "screening": -0.15}, "alignment_and_images_included_in_r²SCAN_eV": 1.14, "reference_sites_in_r²SCAN": [{"neighbours": "4 N at 1.89 to 1.90 Å", "Bader_charge_e": 2.4}]}], "structure_in_r²SCAN": {"shape": "One C lies between the sites, with 1 N at 1.38 Å, 2 Al at 1.99 to 2.00 Å and 1 Y at 2.42 Å. One Y lies 0.36 Å from a 4-fold site of Al, with 4 N at 2.15 to 2.95 Å and 1 C at 2.42 Å. A 4-fold site of N is empty, 1.18 Å from the C and 1.55 Å from the Y. Those two atoms are 2.42 Å apart. Of the host's other atoms, these have drawn together: Al–N from 3.08 to 2.28 Å and Al–N from 3.08 to 2.28 Å. Of the host's other atoms, these have drawn apart: Al–N from 1.90 to 3.03 Å.", "largest_force_eV_per_Å": 0.02, "triplet_above_the_closed_shell_at_this_structure_and_k_point_eV": 0.28, "nearest_and_most_shifted_atoms": {"columns": "atom, x, y and z (Å from the defect's middle), Bader charge (e), and initial-state shift (eV; Al 2p, C 1s, N 1s and Y 3d) from its own site in the perfect crystal, or for one of the defect's own atoms from its reference", "rows": ["C1 -0.928 -0.014 -0.696 -0.63 +6.76", "Y2 1.113 0.381 0.543 +1.95 +2.15", "N3 -1.596 0.413 -1.829 -1.87 +3.69", "Al4 -0.046 -0.473 -2.419 +2.39 +1.80", "Al5 -2.039 0.691 0.811 +2.36 +1.20", "N6 1.328 2.473 0.076 -2.23 +0.93", "N7 3.045 -0.457 0.065 -2.25 +0.80", "N8 1.332 0.520 2.752 -2.27 +0.81", "Al9 -0.218 -2.537 0.822 +2.32 +2.10", "N10 -3.432 -0.372 0.206 -2.37 +1.13", "Al11 -3.408 -0.410 -1.662 +2.40 +1.59", "N12 -1.795 2.441 0.209 -2.37 +1.20", "Al13 -1.759 2.437 -1.657 +2.40 +1.66", "N14 1.468 0.560 -2.382 -2.38 +1.57", "N15 -0.162 -2.284 -2.463 -2.38 +1.20", "N16 -0.189 -2.129 2.602 -2.38 +1.80", "N17 1.375 -3.040 0.114 -2.39 +1.76", "N18 -0.134 -0.387 -4.692 -2.44 +2.16", "Al19 -1.739 0.534 -4.852 +2.38 +1.83"]}, "references": {"C_N(-1)": "One C lies on a 4-fold site of N, with 4 Al at 1.89 to 1.91 Å.", "Y_Al(0)": "One Y lies on a 4-fold site of Al, with 5 N at 2.16 to 2.92 Å."}, "primitive_cell_Å": ["3.1071 0.0000 0.0000", "-1.5536 2.6908 0.0000", "0.0000 0.0000 4.9789"], "supercell_matrix": [[-4, 0, 0], [1, -2, 2], [2, 5, 0]], "nearest_image_Å": 12.4}, "run_times": ["r²SCAN relaxation in VASP, with core levels and a triplet's single point, 3 runs (160 atoms): 406 to 799 s each on 16 vCPUs (AMD EPYC).", "r²SCAN relaxation of the perfect cell in VASP, with core levels (160 atoms): 205 s on 16 vCPUs (AMD EPYC).", "r²SCAN single point in VASP, and its Bader charges in critic2, 4 runs (160 atoms): 231 to 312 s each on 16 vCPUs (AMD EPYC).", "r²SCAN single points without a core hole and with each, in VASP, from a semilocal warm-up, 5 runs (160 atoms): 252 to 2,286 s each on 16 vCPUs (AMD EPYC, Intel Xeon).", "HSE06 single point without a core hole, in VASP, from a semilocal warm-up, 3 runs (160 atoms): 564 to 627 s each on 16 vCPUs (AMD EPYC, Intel Xeon).", "HSE06 single point with a core hole, in VASP, from a semilocal warm-up, 5 runs (160 atoms): 383 to 774 s each on 16 vCPUs (AMD EPYC, Intel Xeon).", "PBEsol single points without a core hole and with each, in VASP, from a semilocal warm-up, 4 runs (160 atoms): 89 to 443 s each on 16 vCPUs (AMD EPYC, Intel Xeon).", "PBEsol single point without a core hole, in VASP, from a semilocal warm-up (160 atoms): 59 s on 16 vCPUs (Intel Xeon)."]}